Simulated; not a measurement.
{"formula": "Pb2(BO3)Br", "space_group": "P321", "property": "Seebeck coefficient against doping and temperature", "of": {"carriers": "electrons"}, "method": {"name": "Boltzmann equation at a constant relaxation time, on HSE06's bands with spin–orbit coupling, as our own script fitted them to its levels and r²SCAN's", "program": "The DFT code and BoltzTraP2 26.3.1", "known_error": "In our only tests with gaps over 1 eV in r²SCAN, on three oxides and TiCoSb, whose gaps reach 2.2 eV, it fell short of all 14 measured coefficients, typically by a third."}, "notes": ["BoltzTraP2 interpolated the bands from 242 k-points that symmetry leaves distinct, and misses further points near the edges by about 2 meV.", "Each mass is that of one parabolic band with as many electrons and the same conductivity or Seebeck coefficient.", "The values without an axis are for grains of all orientations side by side.", "While one sign of carrier conducts, the coefficient depends on how the relaxation time changes with energy, and not on its length. The second set of values has scattering in proportion to the density of states, which in doped crystals missed measurements by more, nearly always falling short, and sometimes had the wrong sign.", "The highest power factor is sought among the dopings of 10¹⁷ to 10²¹ per cm³ that give the coefficient the carriers' own sign, and leave the Fermi level within 0.5 eV of the gap.", "Doping only moves the Fermi level in the static crystal's bands, which is crude at 10²¹ per cm³. Phonon drag and polarons are left out, and whether the crystal can be so doped or so heated isn't calculated.", "The remaining notes are on the crystal's structure and ground state.", "The gap in r²SCAN is typically 20 to 30% too narrow, by our tests.", "With spin–orbit coupling a gap in r²SCAN is usually too narrow, so it needn't be nearer the real one than the gap without."], "structure": {"cell": {"a": 4.99, "c": 6.79}, "sites": [["Pb", "2d", "1/3", "2/3", 0.21], ["B", "1a", 0, 0, 0], ["O", "3e", 0.7238, 0, 0], ["Br", "1b", 0, 0, 0.5]], "relaxed_in": "r²SCAN", "starting_structure": "a calculated one from the Open Quantum Materials Database"}, "values": {"net_doping_per_cm3": [1e+18, 1e+19, 1e+20, 1e+21], "seebeck_coefficient_microvolt_per_K": {"300 K": [-596, -399, -212, -73], "600 K": [-693, -495, -300, -122], "900 K": [-739, -540, -343, -153]}, "seebeck_coefficient_with_scattering_by_density_of_states_microvolt_per_K": {"300 K": [-538, -341, -160, -43], "600 K": [-634, -436, -243, -83], "900 K": [-687, -489, -293, -113]}, "seebeck_coefficient_by_axis_microvolt_per_K": {"a": {"300 K": [-594, -397, -207, -62], "600 K": [-683, -484, -289, -115], "900 K": [-730, -532, -335, -148]}, "c": {"300 K": [-599, -402, -219, -84], "600 K": [-705, -507, -312, -130], "900 K": [-748, -549, -352, -158]}}, "conductivity_over_relaxation_time_1e18_per_ohm_m_s": {"300 K": [0.025, 0.25, 2.4, 22], "600 K": [0.023, 0.23, 2.3, 21], "900 K": [0.021, 0.21, 2.0, 19]}, "conductivity_over_relaxation_time_by_axis_1e18_per_ohm_m_s": {"a": {"300 K": [0.021, 0.21, 2.1, 17], "600 K": [0.019, 0.19, 1.8, 16], "900 K": [0.016, 0.16, 1.6, 14]}, "c": {"300 K": [0.031, 0.31, 3.0, 33], "600 K": [0.031, 0.31, 3.1, 31], "900 K": [0.03, 0.3, 3.0, 28]}}, "fermi_level_above_the_conduction_band_bottom_eV": {"300 K": [-0.12, -0.05, 0.01, 0.14], "600 K": [-0.29, -0.17, -0.04, 0.13], "900 K": [-0.48, -0.31, -0.12, 0.1]}, "conductivity_mass_in_electron_masses": {"300 K": [1.1, 1.1, 1.2, 1.3], "600 K": [1.2, 1.2, 1.2, 1.4], "900 K": [1.4, 1.4, 1.4, 1.5]}, "seebeck_mass_in_electron_masses": {"300 K": [2.2, 2.2, 2.3, 2.5], "600 K": [2.3, 2.3, 2.4, 2.3], "900 K": [2.2, 2.2, 2.2, 2.1]}, "highest_power_factor_over_relaxation_time_1e10_W_per_m_K2_s": {"300 K": 13, "600 K": 33, "900 K": 45}, "doping_at_that_power_factor_per_cm3": {"300 K": 4e+20, "600 K": 7e+20, "900 K": 8e+20}, "seebeck_coefficient_at_that_power_factor_microvolt_per_K": {"300 K": -113, "600 K": -152, "900 K": -171}, "gap_of_these_bands_eV": 3.91}, "ground_state": {"method": "r²SCAN", "program": "dft", "energy_above_hull_meV_per_atom": 0, "magnetic_order": "none"}, "notes_on_the_results": {"notes": ["The bands are r²SCAN's, corrected by a fit to HSE06's own levels at 55 k-points. Near the edges the fit misses a point that is left out of it by about 2 meV, on average.", "The bands have a gap of 3.91 eV, against a gap of 3.34 eV in r²SCAN with spin–orbit coupling.", "Within 0.3 eV of their bottom, the conduction bands have minima at a point near k = (0.46, 0, 0.07) (6 valleys, in one spin–orbit branch) and at a point near k = (0, 0, 0.12) (2 valleys, in one spin–orbit branch, 0.20 eV higher). Here k is in the reciprocal axes of the conventional cell. Valleys with a barrier of under 15 meV between them count as one. Where the coupling parts the spins, a valley that is named for a point may lie beside it."]}, "run_times": {"this_property": ["r²SCAN+SOC single point with band energies, 3 runs (7 atoms, 100 k-points): from 9 s (bands at 38 k-points) to 21 s (bands at 171 k-points) on 16 vCPUs (AMD EPYC), summing to 42 s.", "r²SCAN+SOC single point with band energies, 3 runs (7 atoms, 100 k-points): from 15 s (bands at 7 k-points) to 30 s (bands at 12 k-points) on 4 vCPUs, summing to 70 s.", "Gaussian-process model of a hybrid's correction to the bands, 3 runs: 1 to 2 s each on 4 vCPUs (Intel Xeon), summing to 5 s.", "HSE06+SOC single point with band energies, 2 runs (7 atoms, 36 k-points, light settings): 65 s (bands at 28 k-points) and 77 s (bands at 20 k-points) on 16 vCPUs (AMD EPYC).", "BoltzTraP2, band interpolation and Boltzmann transport (7 atoms, 10 bands, 242 irreducible k-points): 7 s on 4 vCPUs (Intel Xeon).", "BoltzTraP2, band interpolation and search for valleys (7 atoms, 10 bands, 242 irreducible k-points): 3 s on 4 vCPUs (Intel Xeon).", "Together these used 55 vCPU-minutes."]}}